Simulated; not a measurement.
{"formula": "Y5Se4S", "space_group": "I4/mmm", "property": "plasma frequency and Fermi velocity", "method": {"name": "r²SCAN", "program": "The DFT code and BoltzTraP2 26.3.1", "known_error": "In our tests on 28 metals, its plasma frequencies missed the measured ones by 13% in the median and were mostly too high, most of all in the magnets Fe and FeSn, at 1.7 and 2.6 times the measured."}, "notes": ["BoltzTraP2 interpolated the bands from 1380 irreducible k-points. The sums over the Fermi surface are at 300 K, without spin–orbit coupling. The plasma frequency is Drude's, unscreened. All electrons are taken to have one mean free path λ, which isn't calculated. Correlations that make electrons heavier are left out."], "structure": {"cell": {"a": 4.027, "c": 28.811}, "sites": [["Y", "2a", 0, 0, 0], ["Y", "4e", 0, 0, 0.2045], ["Y", "4e", 0, 0, 0.4066], ["Se", "4e", 0, 0, 0.1012], ["Se", "4e", 0, 0, 0.3044], ["S", "2b", 0, 0, 0.5]], "relaxed_in": "r²SCAN", "starting_structure": "a calculated one from the Alexandria database"}, "values": {"plasma_frequency_eV": 5.07, "rms_fermi_velocity_1e5_m_per_s": 6.91, "resistivity_times_mean_free_path_1e-16_ohm_m2": 14.2, "lowest_plasma_frequency_eV": 3.35, "highest_plasma_frequency_eV": 5.74, "resistivity_times_mean_free_path_along_best_axis_1e-16_ohm_m2": 11.4, "resistivity_times_mean_free_path_along_worst_axis_1e-16_ohm_m2": 27.7}, "ground_state": {"method": "r²SCAN", "program": "dft", "energy_above_hull_meV_per_atom": 19, "magnetic_order": "none"}, "notes_on_the_results": {"notes": ["The plasma frequency is 5.74 eV in the ab plane and 3.35 along c, with a root mean square of 5.07. On their own k-mesh, these sums have 0.48 states per eV and atom at the Fermi level.", "The resistivity times λ is 11.4 × 10⁻¹⁶ Ω m² in the ab plane and 27.7 along c, with a harmonic mean of 14.2."]}, "run_times": {"this_property": ["r²SCAN single point with band energies (10 atoms, 200 k-points, bands at 45 k-points): 15 s on 4 vCPUs (AMD EPYC).", "r²SCAN single point with band energies, 8 runs (10 atoms, 200 k-points): from 10 s (bands at 106 k-points) to 42 s (bands at 1,380 k-points) on 16 vCPUs (AMD EPYC), summing to 2.6 min.", "BoltzTraP2, band interpolation and Boltzmann transport, 5 runs (10 atoms, 9 bands): from 6 s (45 irreducible k-points) to 22 s (1,380 irreducible k-points) on 4 vCPUs (AMD EPYC), summing to 50 s.", "Together these used 46 vCPU-minutes."]}}